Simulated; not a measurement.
{"formula": "Sr2NpO4", "space_group": "Pbam", "property": "band gap", "method": {"name": "HSE06, without phonons or spin–orbit coupling", "program": "dft", "known_error": "We have no test on such magnets, and in our tests on four magnetic dioxides of actinides HSE06 missed the measured gap by 0.3 eV on average."}, "notes": ["Spin–orbit coupling, which is left out, splits a partly filled f shell, and may change this gap markedly.", "Coordinates of k are in the reciprocal axes of the conventional cell.", "The remaining notes are on the crystal's structure and ground state.", "A partly filled 5f shell has several states in r²SCAN, and a calculation can end in one that is up to 0.1 eV per atom above the lowest, with another gap and another ranking of the magnetic orders.", "The ground state's moments on neptunium are the spins alone, without the orbital moments that spin–orbit coupling brings. The real moments on neptunium, and their order, may be quite different, or they may vanish.", "r²SCAN puts the filled 5f levels of neptunium too high and the empty ones too low, so the real gap may be much wider than r²SCAN's, as it was by 1.5 to 2 eV in our tests of three dioxides.", "r²SCAN can choose the wrong magnetic order, or give one to a crystal that really has none."], "caution": "Some of these results are doubtful; see the notes after them.", "values": {"band_gap_eV": 3.21, "gap_type": "direct", "valence_top_at": "zone-boundary point k = (0.5, 0.5, 0.5)", "conduction_bottom_at": "zone-boundary point k = (0.5, 0.5, 0.5)", "least_direct_gap_eV": 3.21, "band_gap_with_spin_orbit_eV": null}, "structure": {"cell": {"a": 6.118, "b": 10.385, "c": 3.589}, "sites": [["Sr", "4g", 0.0619, 0.3213, 0], ["Np", "2b", 0, 0, 0.5], ["O", "4g", 0.2264, 0.0421, 0], ["O", "4h", 0.1441, 0.8069, 0.5]], "relaxed_in": "r²SCAN", "starting_structure": "a calculated one from the Open Quantum Materials Database"}, "ground_state": {"method": "r²SCAN", "program": "dft", "energy_above_hull_meV_per_atom": 0, "band_gap_eV": 1.16, "band_gap_with_spin_orbit_eV": 1.28, "magnetic_order": "ferromagnetic"}, "notes_on_the_results": {"notes": ["Both edges belong to the majority spin.", "HSE06's state is the lower of two that were found with the d or f orbitals filled differently, by 12 meV per atom.", "HSE06 with spin–orbit coupling isn't set up here for magnets. The change that the coupling makes in r²SCAN would leave a gap of 3.33 eV, but what it does to this partly filled shell there needn't hold in HSE06."]}, "run_times": {"this_property": ["HSE06 single point with band energies, 2 runs (14 atoms, 30 k-points, bands at 8 k-points, spin-polarised): 3.1 min each on 16 vCPUs (AMD EPYC).", "PBEsol+U single point, 2 runs (14 atoms, 18 k-points, spin-polarised): 15 to 36 s each on 4 vCPUs (Intel Xeon).", "PBEsol+U search for the lowest filling of the orbitals (14 atoms, 18 k-points, spin-polarised, light settings): 2.8 min on 4 vCPUs (Intel Xeon).", "Together these used 1.9 vCPU-hours."]}}